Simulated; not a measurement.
{"formula": "Sc6CN2", "space_group": "C2/m", "property": "surface energy and work function", "of": {"face": "(0 0 1)", "termination": "Sc, with N at 0.59 Å, Sc at 1.20 Å, Sc at 2.11 Å and C at 2.73 Å beneath it as cut"}, "method": {"name": "r²SCAN on a slab", "program": "dft", "known_error": "In our r²SCAN tests, work functions were 0.2 eV too low on average and up to 0.7 (37 faces of 16 crystals), and five elements' mean surface energies within 21% of measurement; compounds' are untested."}, "notes": ["The surface stress is rough: in our test on one face of a metal, it went from 0.8 to 1.9 N/m with the mesh and the thickness.", "The cut breaks 38.7 Sc–Sc (3.08 to 3.45 Å) and 17.2 Sc–N (2.23 Å) bonds per nm², for the two new faces together.", "The slab is bare and stoichiometric. A learned potential (PET-OMat) chose its cut and starting positions, from which r²SCAN relaxed it. A reconstruction may have been missed, and no other thickness was tried."], "structure": {"cell": {"a": 14.286, "b": 3.256, "c": 6.57, "beta": 104.06}, "sites": [["Sc", "4i", 0.1626, 0, 0.0983], ["Sc", "4i", 0.1722, 0, 0.5711], ["Sc", "4i", 0.4947, 0, 0.7598], ["C", "2a", 0, 0, 0], ["N", "4i", 0.3315, 0, 0.6635]], "relaxed_in": "r²SCAN", "starting_structure": "a calculated one from the Alexandria database", "slab": {"atoms": 18, "thickness_A": 12.7, "surface_cell": {"a": 3.26, "b": 7.33, "gamma": 77.2}}}, "values": {"surface_energy_J_per_m2": 1.97, "work_function_eV": 3.2, "tensile_surface_stress_averaged_over_directions_N_per_m": -0.4, "outer_atoms_move_out_from_slab_middle_A": {"Sc": -0.05}}, "ground_state": {"method": "r²SCAN", "program": "dft", "energy_above_hull_meV_per_atom": 22, "magnetic_order": "none"}, "notes_on_the_results": {"notes": ["Another cut of this face gives 1.93 J/m², as the mean of its two sides.", "Another cut of this face gives 1.91 J/m², as the mean of its two sides."]}, "run_times": {"this_property": ["The learned potential PET-OMat, first guess at the structure, which DFT may not use (9 atoms): 14 s on 4 vCPUs (Intel Xeon).", "The learned potential PET-OMat, screening and relaxations of candidate slabs, 3 runs (at most 112 atoms): from 43 s (1 face) to 1.9 min (16 faces) on 16 vCPUs, summing to 3.5 min.", "r²SCAN relaxation in a fixed cell (27 atoms, 60 k-points, cell with vacuum, 6 steps): 1.9 min on 4 vCPUs (AMD EPYC 9R45).", "r²SCAN single point, 2 runs: 23 s (9 atoms, 1,530 k-points) and 42 s (27 atoms, 119 k-points, cell with vacuum) on 16 vCPUs (AMD EPYC).", "r²SCAN single point (9 atoms, 1,547 k-points): 90 s on 4 vCPUs (Intel Xeon 6975P-C).", "r²SCAN relaxation in a fixed cell, 4 runs (cell with vacuum): from 20 s (18 atoms, 72 k-points, 5 steps) to 87 s (36 atoms, 30 k-points, 5 steps) on 16 vCPUs (AMD EPYC), summing to 2.9 min.", "r²SCAN single point, 6 runs: from 18 s (18 atoms, 153 k-points, cell with vacuum) to 94 s (36 atoms, 72 k-points, cell with vacuum) on 16 vCPUs (AMD EPYC), summing to 4.9 min.", "Together these used 3.5 vCPU-hours.", "These runs were for 5 cuts of its faces together."]}}